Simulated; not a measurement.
{"series": "The ions of YH₃₋ₙ(NMe2)ₙ, in the gas", "what_changes": "the number of H ligands that NMe2 replaces, n", "about": "These values are gathered from the members' own records, and the series may have further members that aren't given here. A pair of members is compared in the methods that have both. The methods disagree on it if two put it in opposite orders, each by more than any stated margin, and it's otherwise too close to tell if one is within that margin. Signs are counted likewise. A percentage is null where the mean size is within the margin. Agreement between methods doesn't show that they're right.", "quantities": [{"quantity": "the vertical ionisation energy, in eV", "methods_and_checks": ["Single points in PySCF, in a triple-zeta basis with diffuse functions (quadruple zeta for CCSD(T)), on ωB97X-D3(BJ) structures, with a shared spin–orbit shift and, unless the value is vertical, zero-point energy. A member may never have been made. The check that follows covers only the members that are marked as within it. On 24 measured vertical ionisation energies of transition metals' compounds (d⁰ and d¹⁰ halides and oxides, metallocenes and two carbonyls), ωB97M-V is off by a mean of 0.22 eV (2.3%), which passes the limit of 5% that was set beforehand, as do its trends."], "members": [{"member": "YH3", "ωB97M-V": 9.6, "PBE0-D3(BJ)": 9.22, "r²SCAN-D4": 9.03, "B2GP-PLYP-D3(BJ)": 9.44, "CCSD(T)": 9.58}, {"member": "YH(NMe2)2", "ωB97M-V": 7.81, "PBE0-D3(BJ)": 7.37, "r²SCAN-D4": 7.12, "B2GP-PLYP-D3(BJ)": 7.8, "CCSD(T)": 7.87}, {"member": "Y(NMe2)3", "ωB97M-V": 7.43, "PBE0-D3(BJ)": 6.82, "r²SCAN-D4": 6.48, "B2GP-PLYP-D3(BJ)": 7.41}], "agreement": {"margin": 0.05, "all methods": {"on_each_member's_sign": {"agree": 3, "disagree": 0}, "on_each_pair's_order": {"agree": 3, "disagree": 0}}, "PBE0-D3(BJ) against ωB97M-V": {"on_each_member's_sign": {"agree": 3, "disagree": 0}, "on_each_pair's_order": {"agree": 3, "disagree": 0}, "mean_difference": -0.477, "mean_absolute_difference_as_percent_of_the_mean_size": 5.8, "mean_absolute_difference_in_changes_between_members_as_percent_of_their_mean_size": 10.6}, "r²SCAN-D4 against ωB97M-V": {"on_each_member's_sign": {"agree": 3, "disagree": 0}, "on_each_pair's_order": {"agree": 3, "disagree": 0}, "mean_difference": -0.737, "mean_absolute_difference_as_percent_of_the_mean_size": 8.9, "mean_absolute_difference_in_changes_between_members_as_percent_of_their_mean_size": 17.5}, "B2GP-PLYP-D3(BJ) against ωB97M-V": {"on_each_member's_sign": {"agree": 3, "disagree": 0}, "on_each_pair's_order": {"agree": 3, "disagree": 0}, "mean_difference": -0.0633, "mean_absolute_difference_as_percent_of_the_mean_size": 0.8, "mean_absolute_difference_in_changes_between_members_as_percent_of_their_mean_size": 6.9}, "CCSD(T) against ωB97M-V": {"on_each_member's_sign": {"agree": 2, "disagree": 0}, "on_each_pair's_order": {"agree": 1, "disagree": 0}, "mean_difference": 0.02, "mean_absolute_difference_as_percent_of_the_mean_size": 0.5, "mean_absolute_difference_in_changes_between_members_as_percent_of_their_mean_size": 4.5}}}, {"quantity": "the adiabatic ionisation energy, in eV", "methods_and_checks": ["Single points in PySCF, in a triple-zeta basis with diffuse functions (quadruple zeta for CCSD(T)), on ωB97X-D3(BJ) structures, with a shared spin–orbit shift and, unless the value is vertical, zero-point energy. A member may never have been made. Each ion has the lowest form that any start reached. Other isomers weren't searched for, and may lie lower. The check that follows covers only the members that are marked as within it. On 23 measured adiabatic ionisation energies of transition metals' compounds (small oxides, carbonyls, Cp compounds and three monofluorides), ωB97M-V is off by a mean of 0.22 eV (2.9%), which passes the limit of 5% that was set beforehand, as do its trends."], "members": [{"member": "YH3", "note": "YH3⁺ has 1 new H–H contact at a bonding distance (0.78 Å). So this value isn't comparable with an intact ion's.", "ωB97M-V": 7.47, "PBE0-D3(BJ)": 7.31, "r²SCAN-D4": 7.27, "B2GP-PLYP-D3(BJ)": 7.4, "CCSD(T)": 7.56}, {"member": "YH(NMe2)2", "ωB97M-V": 7.23, "PBE0-D3(BJ)": 7.06, "r²SCAN-D4": 6.93, "B2GP-PLYP-D3(BJ)": 7.23, "CCSD(T)": 7.32}, {"member": "Y(NMe2)3", "ωB97M-V": 6.86, "PBE0-D3(BJ)": 6.66, "r²SCAN-D4": 6.51, "B2GP-PLYP-D3(BJ)": 6.83}], "agreement": {"margin": 0.05, "all methods": {"on_each_member's_sign": {"agree": 3, "disagree": 0}, "on_each_pair's_order": {"agree": 3, "disagree": 0}}, "PBE0-D3(BJ) against ωB97M-V": {"on_each_member's_sign": {"agree": 3, "disagree": 0}, "on_each_pair's_order": {"agree": 3, "disagree": 0}, "mean_difference": -0.177, "mean_absolute_difference_as_percent_of_the_mean_size": 2.5, "mean_absolute_difference_in_changes_between_members_as_percent_of_their_mean_size": 6.6}, "r²SCAN-D4 against ωB97M-V": {"on_each_member's_sign": {"agree": 3, "disagree": 0}, "on_each_pair's_order": {"agree": 3, "disagree": 0}, "mean_difference": -0.283, "mean_absolute_difference_as_percent_of_the_mean_size": 3.9, "mean_absolute_difference_in_changes_between_members_as_percent_of_their_mean_size": 24.6}, "B2GP-PLYP-D3(BJ) against ωB97M-V": {"on_each_member's_sign": {"agree": 3, "disagree": 0}, "on_each_pair's_order": {"agree": 3, "disagree": 0}, "mean_difference": -0.0333, "mean_absolute_difference_as_percent_of_the_mean_size": 0.5, "mean_absolute_difference_in_changes_between_members_as_percent_of_their_mean_size": 11.5}, "CCSD(T) against ωB97M-V": {"on_each_member's_sign": {"agree": 2, "disagree": 0}, "on_each_pair's_order": {"agree": 1, "disagree": 0}, "mean_difference": 0.09, "mean_absolute_difference_as_percent_of_the_mean_size": 1.2, "mean_absolute_difference_in_changes_between_members_as_percent_of_their_mean_size": 0.0}}}, {"quantity": "the adiabatic electron affinity, in eV", "methods_and_checks": ["Single points in PySCF, in a triple-zeta basis with diffuse functions (quadruple zeta for CCSD(T)), on ωB97X-D3(BJ) structures, with a shared spin–orbit shift and, unless the value is vertical, zero-point energy. A member may never have been made. Each ion has the lowest form that any start reached. Other isomers weren't searched for, and may lie lower. The check that follows covers only the members that are marked as within it. On 36 measured adiabatic electron affinities of transition metals' compounds (mostly oxides and carbonyls, with only two halides), ωB97M-V is off by a mean of 0.20 eV (9.8%), which passes the limit of 12% that was set beforehand, as do its trends."], "members": [{"member": "YH3", "ωB97M-V": 0.72, "PBE0-D3(BJ)": 0.9, "r²SCAN-D4": 0.97, "B2GP-PLYP-D3(BJ)": 0.84, "CCSD(T)": 0.89}, {"member": "YH(NMe2)2", "ωB97M-V": 0.34, "PBE0-D3(BJ)": 0.5, "r²SCAN-D4": 0.55, "B2GP-PLYP-D3(BJ)": 0.44, "CCSD(T)": 0.52}, {"member": "Y(NMe2)3", "ωB97M-V": 0.34, "PBE0-D3(BJ)": 0.52, "r²SCAN-D4": 0.57, "B2GP-PLYP-D3(BJ)": 0.45}], "agreement": {"margin": 0.05, "all methods": {"on_each_member's_sign": {"agree": 3, "disagree": 0}, "on_each_pair's_order": {"agree": 2, "disagree": 0, "too_close_to_tell": 1}}, "PBE0-D3(BJ) against ωB97M-V": {"on_each_member's_sign": {"agree": 3, "disagree": 0}, "on_each_pair's_order": {"agree": 2, "disagree": 0, "too_close_to_tell": 1}, "mean_difference": 0.173, "mean_absolute_difference_as_percent_of_the_mean_size": 37.1, "mean_absolute_difference_in_changes_between_members_as_percent_of_their_mean_size": 5.3}, "r²SCAN-D4 against ωB97M-V": {"on_each_member's_sign": {"agree": 3, "disagree": 0}, "on_each_pair's_order": {"agree": 2, "disagree": 0, "too_close_to_tell": 1}, "mean_difference": 0.23, "mean_absolute_difference_as_percent_of_the_mean_size": 49.3, "mean_absolute_difference_in_changes_between_members_as_percent_of_their_mean_size": 10.5}, "B2GP-PLYP-D3(BJ) against ωB97M-V": {"on_each_member's_sign": {"agree": 3, "disagree": 0}, "on_each_pair's_order": {"agree": 2, "disagree": 0, "too_close_to_tell": 1}, "mean_difference": 0.11, "mean_absolute_difference_as_percent_of_the_mean_size": 23.6, "mean_absolute_difference_in_changes_between_members_as_percent_of_their_mean_size": 5.3}, "CCSD(T) against ωB97M-V": {"on_each_member's_sign": {"agree": 2, "disagree": 0}, "on_each_pair's_order": {"agree": 1, "disagree": 0}, "mean_difference": 0.175, "mean_absolute_difference_as_percent_of_the_mean_size": 33.0, "mean_absolute_difference_in_changes_between_members_as_percent_of_their_mean_size": 2.6}}}, {"quantity": "the peak of the total cross section for ionisation by electrons, in Å²", "methods_and_checks": ["The binary-encounter-Bethe (BEB) model, on PySCF's Hartree–Fock orbitals with its threshold moved to DFT's ionisation energy, or on G₀W₀'s levels from ωB97X-D3(BJ). Both have core potentials beyond Ne. On 1 measured peak cross section of a transition metal's compound, BEB on Hartree–Fock's levels is off by 0.30 Å² (2.0%), but that is too few to judge."], "members": [{"member": "YH3", "BEB on Hartree–Fock's levels": 6.95, "BEB on G₀W₀'s levels": 7.14}, {"member": "YH(NMe2)2", "BEB on Hartree–Fock's levels": 20.8, "BEB on G₀W₀'s levels": 23.5}, {"member": "Y(NMe2)3", "BEB on Hartree–Fock's levels": 28.2, "BEB on G₀W₀'s levels": 32.3}], "agreement": {"BEB on G₀W₀'s levels against BEB on Hartree–Fock's levels": {"on_each_member's_sign": {"agree": 3, "disagree": 0}, "on_each_pair's_order": {"agree": 3, "disagree": 0}, "mean_difference": 2.33, "mean_absolute_difference_as_percent_of_the_mean_size": 12.5, "mean_absolute_difference_in_changes_between_members_as_percent_of_their_mean_size": 18.4}}}, {"quantity": "the mean static electronic polarisability, in Å³", "methods_and_checks": ["ωB97M-V without its VV10 term, in PySCF, with all electrons in x2c-TZVPPall and diffuse functions. The polarisability is the electronic part alone, from the dipole in small static fields. The check that follows covers only the members that are marked as within it. On 16 measured polarisabilities (of hydrides, halides, three metallocenes and OsO4), ωB97M-V is off by a mean of 0.31 Å³ (3.6%), which passes the limit of 6% that was set beforehand, as do its trends."], "members": [{"member": "YH3", "ωB97M-V": 7.7}, {"member": "YH(NMe2)2", "ωB97M-V": 17.7}, {"member": "Y(NMe2)3", "ωB97M-V": 22.4}]}]}